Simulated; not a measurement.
{"formula": "HfFe2Si2", "space_group": "I4/mmm", "property": "electric field gradients and quadrupole couplings", "method": {"name": "r²SCAN", "program": "dft", "known_error": "In our tests on 74 crystals, none a known magnet or with a U, 83 quadrupole couplings lay typically 10% from the measured ones, but small ones can be far off, and in four salts with nearly degenerate d orbitals Fe's Mössbauer splittings were mostly 1.6 to 3 times too large."}, "notes": ["The gradients are for atoms at rest. Vzz is the tensor's principal value of largest size. A coupling is the size of eQVzz/h, for the isotope's tabulated quadrupole moment Q (Stone, IAEA, INDC(NDS)-0833, 2021).", "Spin–orbit coupling is left out, which can move the gradients at and beside Hf. In our tests it moved some heavy elements' by next to nothing, and Bi's in Bi₂Se₃ by over half.", "The gradients are those of the magnetic state, whose order, uneven filling of the orbitals or slight distortion can give a site a gradient or an asymmetry that the structure's symmetry forbids. Where it makes a site's atoms differ, the largest is given. An NQR line leaves out the hyperfine field of that order, which would split it.", "The remaining notes are on the crystal's structure and ground state.", "r²SCAN puts the magnetic metals Cr, Fe and Co too low in energy beside many of their compounds, so one that has been made can seem unstable, most of all where that element is among its competing phases.", "r²SCAN can give a metal moments that are too large, or that the real one lacks, and can choose the wrong order."], "caution": "Some of these results are doubtful; see the notes after them.", "values": {"sites": {"Hf": {"Vzz_1e21_V_per_m2": 3.05, "asymmetry": 0.0, "Vzz_axis": "along c", "isotope": "177Hf", "quadrupole_coupling_size_MHz": 248, "highest_NQR_line_MHz": 53.2}, "Fe": {"Vzz_1e21_V_per_m2": 1.6, "asymmetry": 0.0}, "Si": {"Vzz_1e21_V_per_m2": 0.56, "asymmetry": 0.0}}}, "structure": {"cell": {"a": 3.646, "c": 10.54}, "sites": [["Hf", "2a", 0, 0, 0], ["Fe", "4d", 0, 0.5, 0.25], ["Si", "4e", 0, 0, 0.3919]], "relaxed_in": "r²SCAN", "starting_structure": "a calculated one from the Open Quantum Materials Database"}, "ground_state": {"method": "r²SCAN", "program": "dft", "energy_above_hull_meV_per_atom": 40, "magnetic_order": "antiferromagnetic"}, "notes_on_the_results": {"notes": ["At Fe and Si, a coarser mesh of k-points may change the gradient by up to a quarter, or by 0.04 × 10²¹ V/m² where it is small.", "The remaining notes are on the crystal's structure and ground state.", "The crystal's relaxation moved far from the starting structure.", "The crystal lies 40 meV per atom above another structure of this formula, one from the Materials Project in space group Pbcm."]}, "run_times": {"this_property": ["r²SCAN single point with electric field gradients, 2 runs (10 atoms, spin-polarised): 26 s (1,296 k-points) and 43 s (2,890 k-points) on 16 vCPUs (AMD EPYC)."]}}